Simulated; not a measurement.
{"formula": "La4SnSbO", "space_group": "Cmcm", "property": "a calculation that gave no result", "of": {"calculation": "magnetocrystalline anisotropy", "settings": {"functional": "r2SCAN", "self-consistent": false}}, "method": {"name": "magnetocrystalline anisotropy, for the crystal as relaxed in r²SCAN+rVV10", "program": "dft"}, "notes": ["The remaining notes are on the crystal's structure and ground state.", "r²SCAN+rVV10 can give a metal moments that are too large, or that the real one lacks, and can choose the wrong order."], "structure": {"cell": {"a": 6.715, "b": 18.248, "c": 6.665}, "sites": [["La", "4c", 0, 0.0666, 0.25], ["La", "4c", 0, 0.423, 0.25], ["La", "8d", 0.25, 0.25, 0], ["Sn", "4c", 0, 0.8864, 0.25], ["Sb", "4c", 0, 0.6125, 0.25], ["O", "4c", 0, 0.2928, 0.25]], "relaxed_in": "r²SCAN+rVV10", "starting_structure": "a calculated one from the Alexandria database"}, "ground_state": {"method": "r²SCAN+rVV10", "program": "dft", "energy_above_hull_meV_per_atom": 41, "magnetic_order": "ferromagnetic"}, "notes_on_the_results": {"notes": ["The anisotropy is not settled, since the spins' response to spin–orbit coupling could not be solved."]}, "run_times": {"this_calculation": ["r²SCAN single point with force-theorem magnetic anisotropy, stopped by an error (14 atoms, 100 k-points, spin-polarised): 69 s on 16 vCPUs (AMD EPYC)."]}}